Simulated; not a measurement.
{"material": "amorphous Al₂O₃", "defect": "Se in place of Al", "method": "These results are calculated by density functional theory, in the hybrid HSE06 unless a key names another functional. The film is modelled by 6 periodic cells, with no surface, which were chosen from 8 for a low energy and a wide gap. First the learned potential PET-MAD-S 1.6 quenched them from the melt at about 60 K/ps, with springs to keep hot anions from pairing. r²SCAN then aged each by keeping whichever of over 100 local disturbances lowered it, and r²SCAN+rVV10 relaxed it to zero stress. Plain r²SCAN then relaxed its atoms once more. Each site is a random Al atom of a cell. The film only relaxes about the defect, and isn't melted or annealed with it, so an impurity that was there during growth may be bonded otherwise. Our plane-wave PAW DFT code relaxed each charge at fixed volume and spin, first in r²SCAN (500 eV) from distorted starts and from the neighbouring charges' structures, and then in HSE06 (450 eV) from the best of those, at the k-point (¼, ¼, ¼), with Γ too for the band edges. Spin–orbit coupling and zero-point motion are left out. Charged cells have Kumagai and Oba's correction, and vertical levels that of Gake et al., both in our own code, with the film's dielectric constants from perturbation theory in r²SCAN, at Γ in one to three of its cells.", "known_error": "In our tests, mostly on vacancies, H and main-group guests in oxides and nitrides, a site's thermodynamic level in HSE06 moved by 0.05 eV in VASP at the same structures (root mean square), by 0.2 in a cell four times as large, and by 0.2 with 60% more starts, which moved a mean of six sites by 0.1. Most hardly moved, and a few by 1 eV or more. Those starts moved HSE06's vertical levels by 0.4 eV, and formation energies in both HSE06 and r²SCAN by 0.2, apart from two sites in Si₃N₄. Where we compared them, HSE06's gaps of such cells lay from about 1.5 eV under measured ones (SiO₂ and AlN) to about 1 over (Nb₂O₅), so whether a level near an edge is in a real film's gap isn't settled.", "check_against_measurements": "In HSE06, eleven vertical levels in amorphous oxides were 0.9 eV from measured absorption, photoemission and detrapping energies (root mean square), which misses our bar of 0.6, though an absorption also has the attraction that these leave out. The error in a change was 1.2 eV, against 2.1 for predicting none. HSE06's thermodynamic levels in two silicate glasses failed against redox potentials in melts: under 80% of pairs were in order, and changes were worse than predicting none. A melt compensates each charge and these cells don't, and the errors follow the defect's charge, by about 1 eV for each unit.", "definitions": "A level is the Fermi level at which two relaxed charges are equal in energy, whatever barrier lies between them. A vertical level keeps the atoms of its first charge, and has no attraction between electron and hole. Each method's edges are its own highest filled and lowest empty levels of the same cell with nothing added. They can be tail states, and they and the film's own traps can lie on the miscoordinated atoms that a fast quench leaves. U is the level at which a charge gains an electron less that at which it loses one. It is given only at sites where every carrier is on or beside the defect, and the spin on the Se changes in both steps with no bond between anions made or broken, so its mean needn't be the difference of the mean levels. A carrier counts as spread if under about half of it lies in a sphere of 15 atoms' volume. So small a cell can't hold a shallow, hydrogen-like state. A state with no unpaired electron is spin-restricted. Each method has its own state of each charge, which is the lowest that it found, except that one with a spread carrier has to be 0.7 eV lower to count, and one with a carrier trapped elsewhere 0.5 eV. Charges that weren't tried can be lower, as the film itself can trap further carriers. A bond is any contact within 0.45 Å of the covalent radii's sum that no third atom bridges at over 80°. Formation energies have the Fermi level at the method's own valence edge, and exchange atoms with trigonal Se and fcc Al. They leave out what the glass itself gained, where undoing the defect shows a gain. If the Se held all the change, its formal valence would be the charge plus 3. An atom's spin or share is that in its Voronoi cell.", "charges_tried": ["+3", "+2", "+1", "0"], "site": "5 of 6", "place_angstrom": [1.46, 7.59, 5.53], "bonds_of_the_Al_that_was_there_in_r2scan": "O at 1.73, O at 1.78, O at 1.89, O at 1.91, O at 1.94 Å", "the_host_cells_atoms_by_number_of_bonds_in_r2scan": {"Al": {"4": 24, "5": 18, "6": 2}, "O": {"2": 4, "3": 58, "4": 4}}, "structure_before_relaxing_made_from_the_r2scan_host": {"lattice_angstrom": [[10.76, 0.053, -0.124], [0.053, 10.451, 0.085], [-0.123, 0.085, 10.452]], "positions_angstrom": {"Al1": [5.57, 2.21, 2.63], "Al2": [6.56, 7.58, 10.44], "Al3": [8.26, 2.24, 7.97], "Al4": [1.29, 0.27, 4.81], "Al5": [3.82, 8.8, 1.04], "Al6": [1.55, 2.89, 6.32], "Al7": [9.18, 9.46, 0.87], "Al8": [4.74, 8.93, 8.48], "Al9": [5.71, 5.03, 8.74], "Al10": [4.79, 2.95, 6.31], "Al11": [0.52, 2.79, 3.82], "Al12": [7.01, 4.79, 1.19], "Al13": [9.42, 7.19, 7.05], "Al14": [5.37, 8.27, 4.06], "Al15": [2.75, 3.85, 2.06], "Al16": [10.48, 10.25, 8.64], "Al17": [10.44, 5.08, 5.86], "Al18": [2.83, 6.94, 2.74], "Al19": [4.54, 10.47, 5.92], "Al20": [7.46, 10.22, 8.78], "Al21": [10.41, 4.63, 1.31], "Al22": [8.62, 9.51, 6.16], "Al23": [3.4, 6.16, 10.21], "Al24": [3.14, 4.82, 4.74], "Al25": [3.12, 3.59, 9.37], "Al26": [5.78, 2.25, 10.0], "Al27": [2.93, 1.21, 8.31], "Al28": [8.92, 5.18, 9.27], "Al29": [6.13, 7.31, 6.44], "Al30": [8.54, 0.95, 3.16], "Al31": [6.01, 5.14, 3.85], "Al32": [3.06, 6.56, 7.48], "Al33": [6.32, 10.14, 1.97], "Al34": [1.05, 0.19, 1.58], "Al35": [1.97, 8.87, 8.66], "Al36": [7.49, 4.44, 6.65], "Al37": [0.41, 7.01, 9.93], "Al38": [7.26, 1.35, 5.45], "Al39": [3.32, 0.72, 3.01], "Al40": [8.61, 3.69, 3.66], "Al41": [7.81, 7.52, 2.64], "Al42": [0.09, 2.44, 9.64], "Al43": [0.0, 8.19, 3.4], "O44": [5.49, 1.46, 5.67], "O45": [1.37, 1.04, 3.14], "O46": [6.76, 8.82, 3.2], "O47": [6.01, 1.39, 1.1], "O48": [0.59, 1.65, 5.54], "O49": [2.71, 6.13, 5.79], "O50": [1.42, 7.17, 3.69], "O51": [3.29, 5.27, 3.04], "O52": [8.05, 2.66, 6.27], "O53": [7.42, 4.56, 4.71], "O54": [8.45, 0.11, 4.7], "O55": [7.04, 1.45, 9.08], "O56": [8.14, 3.91, 8.41], "O57": [0.55, 8.76, 9.71], "O58": [2.18, 8.19, 7.05], "O59": [5.66, 6.67, 4.78], "O60": [8.12, 8.06, 0.96], "O61": [2.06, 6.72, 9.09], "O62": [5.58, 8.93, 0.88], "O63": [3.78, 5.03, 8.49], "O64": [10.69, 9.37, 1.88], "O65": [9.83, 6.63, 8.74], "O66": [9.94, 9.14, 7.24], "O67": [5.09, 0.41, 3.1], "O68": [5.96, 3.98, 10.24], "O69": [1.73, 2.61, 9.02], "O70": [7.2, 2.04, 3.66], "O71": [0.63, 9.15, 4.82], "O72": [3.06, 0.19, 4.79], "O73": [4.6, 7.49, 7.51], "O74": [3.69, 2.42, 2.53], "O75": [8.96, 9.92, 9.63], "O76": [0.31, 1.04, 0.32], "O77": [3.44, 9.02, 9.66], "O78": [9.87, 1.58, 8.32], "O79": [6.56, 5.89, 7.41], "O80": [1.49, 0.12, 8.21], "O81": [6.68, 6.2, 2.35], "O82": [2.82, 10.17, 1.64], "O83": [3.09, 4.43, 0.42], "O84": [3.17, 2.38, 6.88], "O85": [5.46, 9.03, 5.64], "O86": [3.96, 8.22, 3.06], "O87": [7.87, 7.94, 6.38], "O88": [8.11, 0.08, 1.75], "O89": [8.69, 4.37, 1.95], "O90": [10.12, 4.03, 10.1], "O91": [0.2, 6.18, 1.0], "O92": [7.58, 5.92, 10.23], "O93": [5.14, 6.53, 10.01], "O94": [4.21, 10.43, 7.67], "O95": [2.98, 7.2, 1.03], "O96": [8.94, 5.47, 6.64], "O97": [10.19, 4.22, 4.36], "O98": [4.72, 4.14, 5.0], "O99": [0.75, 4.2, 7.04], "O100": [7.59, 0.22, 7.0], "O101": [0.03, 6.78, 6.06], "O102": [9.26, 7.51, 3.5], "O103": [5.93, 3.94, 2.46], "O104": [5.82, 3.59, 7.51], "O105": [4.11, 2.1, 9.4], "O106": [0.99, 3.67, 2.22], "O107": [6.44, 8.82, 8.99], "O108": [2.01, 3.51, 4.68], "O109": [9.7, 2.19, 3.15], "Se110": [1.46, 7.59, 5.53]}}, "gap_in_hse06_ev": 5.31, "gap_in_r2scan_ev": 4.22, "levels": [{"charges": "+3/+2", "above_valence_edge_in_hse06_ev": -0.42, "below_conduction_edge_in_hse06_ev": 5.73, "above_valence_edge_in_r2scan_ev": -1.17, "notes_on_hse06": ["Here it lies below the valence edge, so charge +3 is at best metastable.", "Here a carrier lies mainly on the film's atoms beyond the defect's first neighbours at charge +3 and +2, in a trap that the film has anyway or that the defect made."]}, {"charges": "+2/+1", "above_valence_edge_in_hse06_ev": 0.24, "below_conduction_edge_in_hse06_ev": 5.08, "above_valence_edge_in_r2scan_ev": -0.51, "notes_on_hse06": ["Here a carrier lies mainly on the film's atoms beyond the defect's first neighbours at charge +2, in a trap that the film has anyway or that the defect made."]}, {"charges": "+1/0", "above_valence_edge_in_hse06_ev": 3.64, "below_conduction_edge_in_hse06_ev": 1.67, "above_valence_edge_in_r2scan_ev": 2.66}], "vertical_levels": [{"from_charge": "0", "to_charge": "+1", "above_valence_edge_in_hse06_ev": 0.52, "below_conduction_edge_in_hse06_ev": 4.8}], "states_in_hse06": [{"charge": "+3", "unpaired_electrons": 2, "carriers": "some trapped elsewhere in the film", "formation_energy_in_r2scan_ev": 7.64, "correction_included_in_hse06_ev": 2.21, "bonds_of_the_added_Se": "O at 1.68, O at 1.72, O at 1.79, O at 2.21 Å", "atoms_with_most_spin": [{"atom": "O99", "spin": 0.69, "from_the_added_atom_angstrom": 3.7, "bonds": "Al at 1.78, Al at 1.82 Å"}, {"atom": "O104", "spin": 0.6, "from_the_added_atom_angstrom": 6.3, "bonds": "Al at 1.76, Al at 2.02, Al at 2.21 Å"}, {"atom": "O79", "spin": 0.37, "from_the_added_atom_angstrom": 5.7, "bonds": "Al at 1.86, Al at 1.87, Al at 1.90 Å"}, {"atom": "O49", "spin": 0.28, "from_the_added_atom_angstrom": 2.6, "bonds": "Al at 1.74, Al at 1.76 Å"}], "unpaired_electrons_tried_in_either_method": [0, 2], "starts": {"HSE06": 3, "r²SCAN": 14}, "largest_force_ev_per_angstrom": 0.024, "relaxed_positions_of_atoms_that_moved_over_0.15_angstrom": {"Al4": [1.33, 0.43, 4.85], "Al6": [1.64, 3.0, 6.25], "Al9": [5.83, 5.17, 8.94], "Al17": [10.48, 5.35, 5.5], "Al32": [3.05, 6.41, 7.64], "Al35": [1.96, 8.99, 8.74], "Al36": [7.71, 4.5, 6.52], "Al43": [-0.1, 7.47, 2.49], "O49": [2.64, 5.68, 6.09], "O50": [1.31, 7.21, 3.44], "O56": [8.27, 3.99, 8.26], "O58": [2.04, 8.06, 7.23], "O61": [2.03, 6.55, 9.19], "O63": [3.87, 5.02, 8.62], "O64": [10.65, 9.22, 1.72], "O69": [1.7, 2.74, 8.89], "O71": [0.67, 9.34, 5.23], "O79": [6.54, 5.77, 7.32], "O91": [0.06, 6.29, 1.08], "O92": [7.47, 5.87, 10.08], "O96": [9.1, 5.63, 6.47], "O97": [10.22, 4.29, 4.18], "O99": [0.88, 4.51, 6.8], "O101": [0.14, 7.02, 5.91], "O102": [9.3, 7.19, 3.31], "O104": [5.87, 3.76, 7.49], "Se110": [1.54, 7.93, 5.51]}}, {"charge": "+2", "unpaired_electrons": 1, "carriers": "some trapped elsewhere in the film", "lowest_of_the_charges_tried_at_fermi_levels": "below 0.24 eV", "formation_energy_in_r2scan_ev": 6.47, "correction_included_in_hse06_ev": 1.02, "bonds_of_the_added_Se": "O at 1.70, O at 1.72, O at 1.80, O at 2.22 Å", "atoms_with_most_spin": [{"atom": "O104", "spin": 0.61, "from_the_added_atom_angstrom": 6.3, "bonds": "Al at 1.77, Al at 2.05, Al at 2.18 Å"}, {"atom": "O79", "spin": 0.35, "from_the_added_atom_angstrom": 5.7, "bonds": "Al at 1.85, Al at 1.86, Al at 1.90 Å"}], "unpaired_electrons_tried_in_either_method": [1], "starts": {"HSE06": 2, "r²SCAN": 24}, "largest_force_ev_per_angstrom": 0.029, "relaxed_positions_of_atoms_that_moved_over_0.15_angstrom": {"Al9": [5.85, 5.16, 8.94], "Al17": [10.53, 5.16, 5.75], "Al32": [3.09, 6.41, 7.61], "Al36": [7.67, 4.48, 6.53], "Al43": [-0.09, 7.44, 2.5], "O49": [2.8, 5.86, 6.01], "O50": [1.32, 7.18, 3.42], "O56": [8.24, 3.97, 8.28], "O58": [2.08, 8.07, 7.23], "O61": [2.05, 6.55, 9.18], "O63": [3.89, 5.01, 8.63], "O64": [10.66, 9.2, 1.71], "O71": [0.63, 9.27, 5.23], "O79": [6.52, 5.76, 7.32], "O91": [0.07, 6.27, 1.07], "O92": [7.49, 5.87, 10.08], "O96": [9.04, 5.63, 6.49], "O101": [0.17, 6.92, 5.97], "O102": [9.29, 7.21, 3.3], "O104": [5.85, 3.74, 7.47], "Se110": [1.54, 7.86, 5.52]}}, {"charge": "+1", "unpaired_electrons": 0, "carriers": "on or beside the defect", "lowest_of_the_charges_tried_at_fermi_levels": "above 0.24 eV and below 3.64 eV", "formation_energy_in_r2scan_ev": 5.96, "correction_included_in_hse06_ev": 0.34, "bonds_of_the_added_Se": "O at 1.71, O at 1.72, O at 1.79, O at 2.23 Å", "unpaired_electrons_tried_in_either_method": [0, 2], "starts": {"HSE06": 1, "r²SCAN": 32}, "largest_force_ev_per_angstrom": 0.032, "relaxed_positions_of_atoms_that_moved_over_0.15_angstrom": {"Al32": [3.06, 6.42, 7.59], "Al43": [-0.1, 7.45, 2.48], "O49": [2.77, 5.86, 5.99], "O50": [1.33, 7.2, 3.39], "O58": [2.02, 8.06, 7.22], "O61": [2.05, 6.57, 9.18], "O64": [10.66, 9.21, 1.71], "O71": [0.61, 9.27, 5.21], "O91": [0.07, 6.27, 1.07], "O96": [9.01, 5.61, 6.5], "O101": [0.14, 6.9, 5.95], "O102": [9.29, 7.22, 3.29], "Se110": [1.51, 7.85, 5.51]}}, {"charge": "0", "unpaired_electrons": 1, "carriers": "on or beside the defect", "lowest_of_the_charges_tried_at_fermi_levels": "above 3.64 eV", "formation_energy_in_r2scan_ev": 8.63, "bonds_of_the_added_Se": "O at 1.74, O at 1.77, O at 2.21 Å", "atoms_with_most_spin": [{"atom": "Se110", "spin": 0.57}, {"atom": "O71", "spin": 0.15, "from_the_added_atom_angstrom": 2.5, "bonds": "Al at 1.70, Al at 1.76 Å"}, {"atom": "O49", "spin": 0.12, "from_the_added_atom_angstrom": 2.4, "bonds": "Al at 1.69, Al at 1.72 Å"}], "other_minima": [{"uncorrected_energy_over_this_in_hse06_ev": 0.25, "unpaired_electrons": 1}], "unpaired_electrons_tried_in_either_method": [1], "starts": {"HSE06": 2, "r²SCAN": 29}, "largest_force_ev_per_angstrom": 0.02, "relaxed_positions_of_atoms_that_moved_over_0.15_angstrom": {"Al4": [1.17, 0.31, 4.69], "Al17": [10.6, 5.19, 5.72], "Al23": [3.47, 6.09, 10.34], "Al24": [3.28, 4.75, 4.82], "Al32": [3.15, 6.38, 7.68], "Al35": [2.0, 8.96, 8.8], "Al36": [7.74, 4.57, 6.49], "O49": [2.86, 5.79, 6.09], "O50": [1.3, 7.27, 3.54], "O53": [7.54, 4.63, 4.63], "O56": [8.26, 4.03, 8.24], "O58": [2.2, 8.01, 7.33], "O61": [2.09, 6.53, 9.22], "O63": [3.88, 4.96, 8.65], "O71": [0.11, 9.49, 4.57], "O76": [0.34, 0.95, 0.18], "O79": [6.54, 5.72, 7.27], "O96": [9.1, 5.7, 6.4], "O98": [4.86, 4.06, 5.06], "O101": [0.28, 6.95, 6.02], "O104": [5.72, 3.34, 7.82], "Se110": [1.69, 7.89, 5.63]}}]}